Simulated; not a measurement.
{"formula": "Li2P2Se6", "space_group": "C2/m", "property": "relaxed structure and formation energy", "method": {"name": "r²SCAN", "program": "dft", "known_error": "On compounds other than oxides and halides in our tests, it missed measured formation enthalpies by 0.06 eV per atom and volumes by 1.6% on average. Its competing phases and elements may have used any of our builds. Put on one zero, their energies agreed within 0.13 meV per atom in nine of ten, but about one magnetic run in fifty ended in another state."}, "notes": ["A learned potential took the relaxation's first steps, and DFT finished it. No distortion of lower symmetry was looked for, except any that an order of spins or orbitals brings, so the crystal may be unstable against one.", "The hull is built from a list of measured and predicted phases of these elements, in the same method. Most of those were relaxed by a learned potential and then loosely by DFT, which in a few left the potential's cell as it was.", "A label such as Se1 counts that element's sites, in the structure's order.", "The formation energy is relative to bcc Li, black P (measured enthalpies usually start from red P or else from white P, which lies higher) and trigonal Se.", "Our list of phases has no other structure of this formula, so none was compared.", "The gap in r²SCAN is typically 20 to 30% too narrow, by our tests."], "values": {"formation_energy_eV_per_atom": -0.509, "energy_above_hull_meV_per_atom": 31, "cohesive_energy_eV_per_atom": 3.02, "band_gap_eV": 1.36, "gap_is_direct": false, "least_direct_gap_eV": 1.59, "density_g_per_cm3": 3.77, "volume_Å3_per_atom": 24.21, "magnetic_order": "none", "dimensions_of_bonding": 3, "is_polar": false, "nearest_neighbours_Å": {"P–Se": 2.14, "Li–Se": 2.7}, "neighbours": {"Li": "4 Se (2 at 2.70 and 2 at 2.77 Å) [LiSe₄, with angles of 88, 95, 101 and 146°]", "P": "4 Se (1 at 2.14, 1 at 2.18 and 2 at 2.31 Å)", "Se1": "2 P at 2.31 Å (86° apart)", "Se2": "1 P at 2.18 Å and 2 Li at 2.77 Å", "Se3": "1 P at 2.14 Å and 2 Li at 2.70 Å"}, "shortest_distances_of_other_pairs_Å": {"Li–Li": 3.52}, "lowest_mixture_of_other_formulas": [{"formula": "Li4P2Se6", "space_group": "P-3m1", "share_of_atoms": 0.6, "formation_energy_eV_per_atom": -0.86, "structure_is_by_analogy": true}, {"formula": "P2Se7", "space_group": "P-1", "share_of_atoms": 0.36, "formation_energy_eV_per_atom": -0.056, "structure_is_by_analogy": true}, {"formula": "PSe", "space_group": "P2_1/c", "share_of_atoms": 0.04, "formation_energy_eV_per_atom": -0.102, "structure_is_from": "the Materials Project"}], "energy_above_that_mixture_meV_per_atom": 31}, "structure": {"cell": {"a": 11.567, "b": 7.408, "c": 6.788, "beta": 123.65}, "sites": [["Li", "4g", 0, 0.2372, 0], ["P", "4i", 0.1555, 0, 0.5782], ["Se", "4h", 0, 0.2283, 0.5], ["Se", "4i", 0.2058, 0, 0.3129], ["Se", "4i", 0.3229, 0, 0.9442]], "relaxed_in": "r²SCAN", "before_relaxation": {"source": "a calculated one, made by putting other elements into a structure from the Materials Project or the Crystallography Open Database and relaxing it with the learned potential PET-OMat", "space_group": "C2/m", "cell": {"a": 11.437, "b": 7.46, "c": 6.754, "beta": 122.83}, "sites": [["Li", "4g", 0, 0.2336, 0], ["P", "4i", 0.1569, 0, 0.5781], ["Se", "4h", 0, 0.2303, 0.5], ["Se", "4i", 0.21, 0, 0.3085], ["Se", "4i", 0.3261, 0, 0.9463]]}}, "notes_on_the_results": {"notes": ["Through its 4 Se, Li shares edges with 2 Li, and corners with 4 P. Through its 4 Se, P shares an edge with 1 P, and corners with 4 Li.", "The relaxed crystal is itself among the listed phases, one built by analogy with a form of LiPS₃.", "No moments survive from a start with parallel spins.", "The band gap is indirect, from Γ to the zone-boundary point k = (0, 0, 0.5). The least direct gap lies at a point near k = (0.28, 0, 0.08). Here k is in the reciprocal axes of the conventional cell."]}, "run_times": {"relaxation_and_ground_state": ["r²SCAN single point, 2 runs (10 atoms): 12 s (180 k-points) and 20 s (45 k-points, spin-polarised) on 4 vCPUs.", "r²SCAN relaxation (10 atoms, 45 k-points, 6 steps): 10 s on 4 vCPUs (AMD EPYC).", "r²SCAN single point with band energies, 3 runs (10 atoms, 45 k-points): from 8 s (bands at 27 k-points) to 15 s (bands at 15 k-points) on 4 vCPUs, summing to 36 s.", "Together these used 5.2 vCPU-minutes."]}}